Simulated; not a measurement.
{"subject": "2H-WS₂ with Br on 2.08% of the S sites (7.7×10²⁰ cm⁻³)", "series": ["Dopants on 2.08% of the S sites of 2H-WS₂ (7.7×10²⁰ cm⁻³)", "Br on S in 2H-WS₂"], "host": {"name": "2H-WS₂", "space_group": "P6_3/mmc", "conventional_vectors_ang": {"a": [3.17, 0.0, 0.0], "b": [-1.585, 2.746, 0.0], "c": [0.0, 0.0, 12.494]}, "about": "Its lattice was relaxed beforehand in our DFT code, with r²SCAN+rVV10. It's the bulk layered crystal, and not a monolayer. Where the cell has several layers, only one holds a dopant.", "conduction_edge_at": "0.53 of the way from Γ to K", "valence_edge_at": "Γ"}, "cell": {"about": "One neutral dopant in a periodic cell with the undoped lattice, so the dopants form an ordered array, all of them substitutional, with no pairs, clusters or compensating defects. It doesn't show whether so much can be dissolved, or how much of it would be active in a real sample. In particular, one neutral dopant can't form a negative DX centre by taking another's electron.", "formula": "W24S47Br", "nearest_dopants_apart_ang": 11.0, "vectors_ang": [[0.0, -10.983, 0.0], [-9.511, -5.491, 0.0], [0.0, 0.0, -12.494]]}, "structure": {"method": "r²SCAN+rVV10 in VASP 6.6.1 (our patched build), on a k-mesh of 3×3×3, through Γ, with our own optimiser. PBEsol first relaxed 6 starts with no symmetry in a cell of 72 atoms: the dopant on its site, with its neighbours moved out or in, with a bond broken in either of two ways, and shaken. r²SCAN+rVV10 then relaxed the lowest few there, each with the symmetry that it nearly had, and the best once more with no symmetry and a bond stretched. A form with less symmetry is taken only if it's lower by about 0.03 eV. In r²SCAN+rVV10, a dopant whose valence differs from the replaced atom's began with a moment, and unless one is given lost it, or was lower without it. A hybrid's own relaxation, which wasn't run, might trap a carrier that this leaves free.", "site": "S site, beside 3 W", "point_group": "3m", "keeps_the_site's_symmetry": true, "dopant's_move_ang": 0.26, "bonds_ang": ["W 2.627", "W 2.627", "W 2.627"], "the_replaced_atom's_bonds_ang": ["W 2.409", "W 2.409", "W 2.409"], "atoms_near_the_dopant_ang": ["Br 0.000 0.000 0.000", "W 0.000 1.881 1.834", "W -1.629 -0.941 1.834", "W 1.629 -0.941 1.834", "S -1.602 -2.765 0.265", "S 3.196 -0.005 0.265", "S 1.602 -2.765 0.265", "S -1.594 2.770 0.265", "S -3.196 -0.005 0.265", "S 1.594 2.770 0.265", "S 0.000 0.000 3.336", "S 0.000 1.835 -2.866", "S -1.589 -0.917 -2.866", "S 1.589 -0.917 -2.866", "W 3.153 1.820 1.841", "W 0.000 -3.641 1.841", "W -3.153 1.820 1.841"]}, "lattice_strain": {"method": "r²SCAN+rVV10 in VASP 6.6.1 (our patched build): the doped cell's stress, less the undoped cell's and corrected for the plane waves' cutoff and the forces left on its atoms, over the host's stiffness. This is the strain that would free the cell, to first order, averaged over the dopant's orientations. It includes the free carriers' own effect. The bands below are at the undoped lattice, and the gap's further change is the undoped host's under this strain, in r²SCAN+rVV10.", "known_error": "Against measured lattices, for 17 dopants in Si, Ge, diamond, GaAs, GaSb and two oxides, the median error in the strain over the dopants' density was 0.25 Å³, or 9%, with every sign right, which passed our check. In those oxides, Nb's in SrTiO₃ was 1% too large, and Sn's in In₂O₃ 37% too small. It has no layered host.", "mean_linear_strain_percent": 0.084, "by_axis_percent": {"across c": 0.024, "along c": 0.205}, "linear_strain_over_the_dopants'_density_ang3": 1.1, "gap's_further_change_eV": 0.01}, "bands": {"method": "Each method is a self-consistent run in VASP 6.6.1 (our patched build) on the structure above, with a Gaussian smearing of 0.08 eV and no spin–orbit coupling. Our own script unfolds its orbitals by projecting them on the host's Bloch states. A doped cell's band edge is where most of the weight of the host's edge state has gone, so the dopant's own states may lie in the gap beyond it. Where the dopant splits degenerate states, an edge or valley is the mean of those that fold onto one k-point of the cell. Changes are from the same cell with no dopant, and an edge's own shift is against the mean potential at the cores of the host's atoms beyond the dopant's neighbours. A share on an atom is that of the weight within all the atoms' spheres. Carriers count as free where over half of their orbital (or 35%, if that gives a whole number of them) lies on the host's few states nearest the edge, or nearly all on its nearest dozen, and the edge itself holds some. Two filled orbitals that share one such state evenly count as one. The plane waves reach 330 eV, with the PAW files Br_GW, S_GW and W_sv. The array folds host states near the conduction edge onto each other, and the dopant's self-consistent potential mixes them. The scattering potential is the root-mean-square matrix element between those that first become nearly level, about 0.00 eV from the edge and 0.66 Å⁻¹ apart, times the cell's volume. Where a second band is nearly level at the same wavevector, the mean includes the element with it too, which may be zero by symmetry. In the Born approximation the rate of scattering between them goes as its square. It isn't a mobility, and says nothing of scattering between other states. It's left out where the dopant mixes them strongly with further levels. Levels are from the doped cell's valence edge, and their ranges are over the k-points that were run. The dopant's own are the states with over a quarter of their weight on it, within the energies that were looked at. For these levels, an edge that isn't well defined is taken as the undoped cell's, aligned by the potential at the cores, or, in a cell with no free carriers or partly filled band, as its lowest empty level, if that is higher.", "known_error": "Which of a dopant's carriers are bound, and its own levels, weren't checked against measurements, and one dopant in a cell can't be a mixture of charge states. Mo on 6.25% of In₂O₃'s In sites has no free electrons here in HSE06, though measured Mo-doped films have 2 to 5×10²⁰ cm⁻³. In our tests on F in ZnO and Al in Si, a cutoff of 620 eV with finer grids moved the meta-GGAs' change of gap, Fermi level and mass by at most 1%. For Al in 54 atoms of Si, a finer k-mesh moved HSE06's by 3%, 1% and under 1%. The array's shape matters. For 147 dopants in two shapes of cell, scaled to one concentration, r²SCAN's change of gap differed by a median of 0.012 eV (28% of it), and for one in ten by over 0.04 eV, or more than its own size.", "r²SCAN, a meta-GGA": {"k_mesh": "5×5×5, through Γ", "spin": "It was started with a moment, and lost it.", "outcome": "The dopant mixes so strongly with the host's conduction band that its electrons are neither clearly free nor clearly bound, so they are given no number, Fermi level or mass.", "undoped_gap_eV": 1.149, "gap_change_eV": -0.067, "conduction_edge": {"shift_eV": -0.095, "weight_kept_percent": 91, "on_the_dopant_percent": 2.0, "split_between": [{"shift_eV": -0.215, "weight_percent": 30}, {"shift_eV": -0.095, "weight_percent": 13}, {"shift_eV": -0.05, "weight_percent": 24}, {"shift_eV": 0.008, "weight_percent": 24}]}, "valence_edge": {"shift_eV": -0.028, "weight_kept_percent": 99, "on_the_dopant_percent": 0.2}, "next_valleys": [{"band": "conduction", "at": "0.25 of the way from K to H", "from_the_edge_when_undoped_eV": 0.168, "change_eV": 0.108}], "conduction_band_at_the_level_that_one_electron_for_each_dopant_would_reach": {"slope_over_the_undoped_band's": 0.98, "at_each_pair_of_k_points": [0.94, 1.0, 1.0], "with_only_the_seven_nearest_put_down_to_the_array": 0.98, "with_the_array's_own_slowing": 0.9, "weight_kept_percent": 86, "on_the_dopant_percent": 1.5, "mostly_in_its_shell": "p", "on_the_replaced_atom_when_undoped_percent": 0.5}, "scattering_potential_for_electrons_eV_ang3": 52.0, "notes": ["It may also have a state with a moment, as another method does. Their energies weren't compared."]}, "TASK, a meta-GGA made for band gaps": {"k_mesh": "5×5×5, through Γ", "spin": "It was started with a moment, and the array's moments are all parallel. An edge's level is the two spins' mean.", "outcome": "The dopant mixes so strongly with the host's conduction band that its electrons are neither clearly free nor clearly bound, so they are given no number, Fermi level or mass.", "moment_bohr_magnetons": {"cell": 0.67, "in_the_dopant's_sphere": 0.03, "in_its_neighbours'": 0.47}, "undoped_gap_eV": 1.374, "conduction_edge": {"note": "It isn't well defined, since the dopant spreads its weight over levels that lie well apart.", "split_in_the_majority_spin_between": [{"shift_eV": -0.309, "weight_percent": 22}, {"shift_eV": -0.085, "weight_percent": 38}, {"shift_eV": -0.007, "weight_percent": 22}, {"shift_eV": 0.043, "weight_percent": 11}]}, "valence_edge": {"shift_eV": -0.029, "weight_kept_percent": 99, "on_the_dopant_percent": 0.2, "minority_spin_over_majority_eV": 0.021}, "next_valleys": [{"band": "conduction", "at": "0.25 of the way from K to H", "from_the_edge_when_undoped_eV": 0.022, "change_eV": null}], "impurity_bands_in_the_gap": [{"spin": "majority", "mean_eV": 1.35, "range_eV": [1.08, 1.46], "filled_percent": 41, "on_the_dopant_percent": 9, "on_its_neighbours_percent": 54, "can_hold_electrons": 1}], "energies_looked_at_eV": [-1.2, 2.4]}, "LAK, a meta-GGA made for gaps and bonding": {"k_mesh": "5×5×5, through Γ", "spin": "It was started with a moment, and the array's moments are all parallel. An edge's level is the two spins' mean.", "outcome": "The dopant mixes so strongly with the host's conduction band that its electrons are neither clearly free nor clearly bound, so they are given no number, Fermi level or mass.", "moment_bohr_magnetons": {"cell": 0.69, "in_the_dopant's_sphere": 0.03, "in_its_neighbours'": 0.5}, "undoped_gap_eV": 1.193, "gap_change_eV": -0.057, "conduction_edge": {"shift_eV": -0.087, "weight_kept_percent": 89, "on_the_dopant_percent": 1.8, "split_in_the_majority_spin_between": [{"shift_eV": -0.293, "weight_percent": 25}, {"shift_eV": -0.074, "weight_percent": 38}, {"shift_eV": 0.006, "weight_percent": 26}], "minority_spin_over_majority_eV": 0.047}, "valence_edge": {"shift_eV": -0.03, "weight_kept_percent": 99, "on_the_dopant_percent": 0.2, "minority_spin_over_majority_eV": 0.027}, "next_valleys": [{"band": "conduction", "at": "0.25 of the way from K to H", "from_the_edge_when_undoped_eV": 0.163, "change_eV": 0.102}], "scattering_potential_for_electrons_eV_ang3": 54.0}, "no_result": {"HSE06": "It wasn't run in this cell."}, "agreement": "At the undoped lattice the gap narrows in r²SCAN and LAK."}, "run_times": ["PBEsol relaxation of a doped cell in VASP, 6 runs (72 atoms): 529 to 1,080 s each on 8 vCPUs (AMD EPYC, Intel Xeon).", "r²SCAN+rVV10 relaxation of a doped cell in VASP, 4 runs (72 atoms): 862 to 7,659 s each on 32 vCPUs (AMD EPYC, Intel Xeon).", "r²SCAN bands of the doped cell in VASP, 2 runs (72 atoms): 1,434 to 3,057 s each on 32 vCPUs (AMD EPYC).", "r²SCAN+rVV10 stress of the doped cell in VASP (72 atoms): 2,505 s on 32 vCPUs (AMD EPYC).", "r²SCAN+rVV10 stress of the undoped cell in VASP (72 atoms): 1,370 s on 32 vCPUs (AMD EPYC).", "r²SCAN bands of the undoped cell in VASP (72 atoms): 733 s on 32 vCPUs (AMD EPYC).", "r²SCAN bands of the undoped cell with carriers in a uniform background in VASP (72 atoms): 1,342 s on 32 vCPUs (AMD EPYC).", "TASK bands of the doped cell in VASP (72 atoms): 2,462 s on 32 vCPUs (AMD EPYC).", "TASK bands of the undoped cell in VASP (72 atoms): 1,008 s on 32 vCPUs (AMD EPYC).", "TASK bands of the undoped cell with carriers in a uniform background in VASP (72 atoms): 920 s on 32 vCPUs (Intel Xeon).", "LAK bands of the doped cell in VASP (72 atoms): 2,465 s on 32 vCPUs (AMD EPYC).", "LAK bands of the undoped cell in VASP (72 atoms): 1,253 s on 32 vCPUs (AMD EPYC).", "LAK bands of the undoped cell with carriers in a uniform background in VASP (72 atoms): 775 s on 32 vCPUs (Intel Xeon)."]}